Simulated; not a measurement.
{"title": "CH₃* + H* → CH₄(g), at two bonded surface atoms (Ga–CH₃ and N–H) on Al₀.₅Ga₀.₅N(10-10)", "sort": "recombinative desorption", "process": "epitaxy on Al₀.₅Ga₀.₅N from the vapour, or its doping, pretreatment or contamination", "equation": "CH₃* + H* → CH₄(g)", "surface": "Al₀.₅Ga₀.₅N(10-10): the unreconstructed m-plane. It is clean but for the reacting site. The site is two bonded surface atoms (Ga and N), of which the first bears CH₃ and the second H. In the equation, * marks a group on the surface.", "series": [{"series": "recombinative desorption, as the crystal changes (reaction: CH₃* + H* → CH₄(g); face: (10-10); cover of the other sites: none; site: two bonded surface atoms)", "what_changes": "the crystal", "here": "Al₀.₅Ga₀.₅N, at two bonded surface atoms (Ga–CH₃ and N–H)"}, {"series": "recombinative desorption, as the reaction changes (crystal: Al₀.₅Ga₀.₅N; face: (10-10); cover of the other sites: none; site: two bonded surface atoms)", "what_changes": "the reaction", "here": "CH₃* + H* → CH₄(g), at two bonded surface atoms (Ga–CH₃ and N–H)"}], "method": {"slab": "The slab has 6 atomic layers, and was built at the weighted mean of the r²SCAN+rVV10 lattice constants of GaN and AlN. Its atoms are in one fixed random arrangement, apart from the site's, and other arrangements would give other values. Its lowest two layers are held, as is the underside's ending of H. The top's reconstruction and cover were chosen, and weren't tested against others. For this record DFT relaxed all but the 48 held atoms of the slab's 117 (Al₂₃Ga₂₅CH₂₀N₄₈), in a periodic cell of 12.56 by 10.15 Å at 90° (1.27 nm²) that is 25 Å high.", "dft": "Plane-wave PAW DFT in our DFT code, with a cutoff of 510 eV (around which the plane waves fade out), a 2×2 mesh of k-points shifted from Γ by 0.5 and 0.5 of a step, Gaussian smearing of 0.02 eV and a dipole correction. Each gas is one molecule in a box, at the same cutoff. Structures were converged on r²SCAN+rVV10's own forces, to 0.03 eV/Å unless a doubt says otherwise, by our optimiser, in which a learned potential only chooses the next point. Each energy is then a single point with a search for lower electronic states, magnetic ones included. The values in HSE06-D3(BJ), rev-vdW-DF2, RPBE and ωB97M-V are such single points on r²SCAN+rVV10's structures, and not those methods' own minima or saddles. RPBE has no dispersion term, so can put a state that dispersion binds, as it does a large adsorbed molecule, far too high.", "search": "Paths were searched with the potential PET-MAD (PET-MAD-S 1.6, learned from r²SCAN without spin), with D3(BJ) added. From 1 choice of reacting atoms it relaxed 95 poses with the bonds half made, tried to climb from 1 of them to saddles, and drove the bonds from 10 other starts, and found 11 paths, repeats included. 2 of the lowest paths were then tried in DFT. The record gives one that runs downhill from the gas if there is one, and otherwise the lowest, preferring those without side reactions. Each saddle has a negative curvature in DFT, and was followed down on both sides. A lower path, or another reaction altogether, may exist.", "zero_point_terms": "They are harmonic, from the vibrations of 11 atoms at and around the reacting bonds, with all the others held. Each is for r²SCAN+rVV10's own states, and needn't suit a method whose value is between others.", "warnings": "The optimiser's points go through the program's interface for dynamics, which can warn of a trajectory's energy whenever the search jumps to an unrelated structure. A real change of electronic state at a given structure shows against its single point, and is then listed as a doubt."}, "known_errors": ["This sort of step missed our check against measurements. Against 6 measured barriers to the desorption of H₂ from Si, Ge and diamond, and of HCl and HBr from Ge, with zero-point terms added and the lowest of our mechanisms for each, r²SCAN+rVV10 was off by 0.33 eV on average (15% of their mean size), and too high in 4. On the same structures the error was 0.34 eV (15%) in HSE06-D3(BJ), 0.43 eV (19%) in rev-vdW-DF2, 0.49 eV (21%) in RPBE. Of 8 differences over 0.3 eV between those cases, r²SCAN+rVV10 had the right sign in 8, and was off by 0.63 eV (39%) on average. Most of the references rest on desorption peaks with an assumed prefactor, and are uncertain by about 15%. The largest misses, on diamond, are each for one mechanism. ", "In 94 random steps of this kind, a second search with two to four times the tries found a path more than 0.1 eV lower, or one with no barrier, in 6, where barriers averaged 1.0 eV. Six slower ones hadn't ended, and neither search can find a mechanism that wasn't among its routes.", "On our structures, mostly of non-metals, VASP's single points repeated 133 of r²SCAN+rVV10's barriers to 0.008 eV on average (1% of their mean size), and 159 reaction energies to 0.012 eV (1%). A finer k-mesh moved such values by under 0.01 eV on average (under 1%), and by 0.17 eV at most.", "Energies are electronic ones, extrapolated to no smearing, with no zero-point, thermal or entropy terms and no spin–orbit coupling. They hold for this slab and coverage, and the slab's size wasn't varied for this case."], "reacting_bonds": {"site_and_mechanism": "the two groups join and leave", "bonds_to_form": ["C114–H113"], "bonds_to_break": ["Ga2–C114", "N6–H113"]}, "outcome": "One saddle was found on the path.", "values": [{"quantity": "barrier", "definition": "The energy of the saddle less that of the surface before the step.", "eV": {"r²SCAN+rVV10": 2.36, "HSE06-D3(BJ)": 2.42, "rev-vdW-DF2": 2.3, "RPBE": 2.34, "ωB97M-V": 2.57}, "agreement": "The slab's 4 methods with dispersion span 0.27 eV, or 11% of r²SCAN+rVV10's value.", "zero_point_term_to_add_eV": {"r²SCAN+rVV10": -0.15}}, {"quantity": "reverse barrier", "definition": "The energy of the saddle less that of the path's end.", "eV": {"r²SCAN+rVV10": 1.01, "HSE06-D3(BJ)": 1.01, "rev-vdW-DF2": 1.04, "RPBE": 1.13, "ωB97M-V": 1.15}, "agreement": "The slab's 4 methods with dispersion span 0.14 eV, or 14% of r²SCAN+rVV10's value.", "zero_point_term_to_add_eV": {"r²SCAN+rVV10": -0.11}}, {"quantity": "reaction energy", "definition": "The energy of the products apart less that of the surface before the step. It's negative where the step releases energy. The surface after is the lowest of 2 relaxed forms.", "eV": {"r²SCAN+rVV10": 1.63, "HSE06-D3(BJ)": 1.72, "rev-vdW-DF2": 1.47, "RPBE": 1.1, "ωB97M-V": 1.71}, "agreement": "The slab's 4 methods with dispersion agree on the sign, and span 0.25 eV, or 15% of r²SCAN+rVV10's value. RPBE, without dispersion, has the same sign as r²SCAN+rVV10.", "zero_point_term_to_add_eV": {"r²SCAN+rVV10": -0.07}}, {"quantity": "reaction energy before anything leaves", "definition": "The energy of the path's end less that of the surface before the step.", "eV": {"r²SCAN+rVV10": 1.35, "HSE06-D3(BJ)": 1.4, "rev-vdW-DF2": 1.27, "RPBE": 1.21, "ωB97M-V": 1.42}, "agreement": "The slab's 4 methods with dispersion agree on the sign, and span 0.15 eV, or 11% of r²SCAN+rVV10's value. RPBE, without dispersion, has the same sign as r²SCAN+rVV10.", "zero_point_term_to_add_eV": {"r²SCAN+rVV10": -0.03}}, {"quantity": "desorption energy of what leaves", "definition": "The energy of the products apart less that of the path's end. It includes the surface's relaxation afterwards, and no barrier to it was searched for.", "eV": {"r²SCAN+rVV10": 0.28, "HSE06-D3(BJ)": 0.31, "rev-vdW-DF2": 0.21, "RPBE": -0.11, "ωB97M-V": 0.3}, "agreement": "The slab's 4 methods with dispersion agree on the sign, and span 0.10 eV, or 36% of r²SCAN+rVV10's value. RPBE, without dispersion, has the opposite sign to r²SCAN+rVV10.", "zero_point_term_to_add_eV": {"r²SCAN+rVV10": -0.04}}], "rate_constants": {"about": "log₁₀ of rates in s⁻¹ over one saddle at one site, by harmonic transition-state theory. Each takes its method's energies, and r²SCAN+rVV10's quantum vibrations of the atoms that the zero-point terms cover, with those under 50 cm⁻¹ raised to that. The spread is that of the methods with dispersion. It isn't the whole error, since tunnelling, other paths, anharmonic motion and the other atoms' entropy are left out. None is given where a barrier is too low for the theory, or from a molecule that the method binds by under 3kT. They haven't been checked against measurements, and aren't rates of growth or etching.", "tables": [{"of": "From the surface before the step over the saddle.", "rates": [{"celsius": 700, "log10_per_second": {"r²SCAN+rVV10": 1.5, "HSE06-D3(BJ)": 1.2, "rev-vdW-DF2": 1.8, "RPBE": 1.6, "ωB97M-V": 0.4}, "spread_in_decades": 1.4}, {"celsius": 900, "log10_per_second": {"r²SCAN+rVV10": 3.5, "HSE06-D3(BJ)": 3.2, "rev-vdW-DF2": 3.7, "RPBE": 3.6, "ωB97M-V": 2.6}, "spread_in_decades": 1.1}, {"celsius": 1100, "log10_per_second": {"r²SCAN+rVV10": 4.9, "HSE06-D3(BJ)": 4.7, "rev-vdW-DF2": 5.1, "RPBE": 5.0, "ωB97M-V": 4.1}, "spread_in_decades": 1.0}]}, {"of": "Backwards from the path's end over the saddle. The molecule can desorb instead, so this doesn't rank gases by how readily they react.", "rates": [{"celsius": 700, "log10_per_second": {"r²SCAN+rVV10": null, "HSE06-D3(BJ)": 6.9, "rev-vdW-DF2": null, "RPBE": null, "ωB97M-V": 6.2}}]}]}, "states": {"about": "All of these are r²SCAN+rVV10's, unless a key names another method. An atom's number is its place in the cell, and a bonded neighbour is any atom within about 1.3 times the sum of the covalent radii, which at a saddle can be a mere contact. Energies count from the surface before the step, with any arriving gas far away. An imaginary wavenumber is from DFT's curvature along a direction that the optimiser's model gave, so its size is a lower limit. Stiff vibrations are the harmonic ones above 1300 cm⁻¹, of the atoms around the reacting bonds alone. A slab's gap and edges are those of the whole thin slab at its k-points, surface states and underside included, so they aren't the material's own. Those points omit Γ, so they can overstate even the slab's gap, and serve only to compare states. Where a molecule has no bound empty level, its LUMO is a state of its box. The dipole is the whole cell's, and is positive where its positive end is on top.", "in_order": [{"state": "the surface before the step", "is": "a minimum", "energy_eV": 0.0, "lengths_Å": {"C114–H113": 2.94, "Ga2–C114": 1.95, "N6–H113": 1.02}, "stiff_vibrations_per_cm": [1453, 1461, 3017, 3086, 3128, 3439], "bonded_neighbours_Å": {"Ga2": "C114 1.95, N23 1.97, N22 1.97, N6 2.00", "N6": "H113 1.02, Al27 1.88, Al26 1.88, Ga2 2.00", "H113": "N6 1.02", "C114": "H115 1.09, H116 1.09, H117 1.09, Ga2 1.95"}, "bader_charges_e": {"Ga2": 1.56, "N6": -1.87, "H113": 0.35, "C114": -0.42}, "gap_eV": {"r²SCAN+rVV10": 2.99, "HSE06-D3(BJ)": 3.78}, "band_edges_from_the_vacuum_eV": {"r²SCAN+rVV10": {"highest_filled": -5.74, "lowest_empty": -2.75}, "HSE06-D3(BJ)": {"highest_filled": -6.19, "lowest_empty": -2.41}}, "dipole_e_Å": 0.58}, {"state": "the path's start", "is": "a minimum", "energy_eV": 0.0, "lengths_Å": {"C114–H113": 2.94, "Ga2–C114": 1.95, "N6–H113": 1.02}}, {"state": "the saddle", "is": "a saddle", "energy_eV": 2.36, "lengths_Å": {"C114–H113": 1.37, "Ga2–C114": 2.19, "N6–H113": 1.47}, "angles_deg": {"Ga2–C114–H113": 54, "N6–H113–C114": 158}, "imaginary_wavenumber_per_cm": 1505, "stiff_vibrations_per_cm": [1451, 1487, 1718, 2952, 3069, 3136], "bonded_neighbours_Å": {"Ga2": "H113 1.78, N23 1.90, N22 1.90, N6 1.91, C114 2.19", "N6": "Al27 1.83, Al26 1.83, Ga2 1.91", "H113": "C114 1.37, Ga2 1.78", "C114": "H116 1.09, H117 1.09, H115 1.10, H113 1.37, Ga2 2.19"}, "bader_charges_e": {"Ga2": 1.65, "N6": -2.09, "H113": 0.34, "C114": -0.46}, "gap_eV": {"r²SCAN+rVV10": 3.0, "HSE06-D3(BJ)": 3.8}, "dipole_e_Å": 0.67}, {"state": "the path's end", "is": "a minimum", "energy_eV": 1.35, "lengths_Å": {"C114–H113": 1.1, "Ga2–C114": 2.83, "N6–H113": 2.78}, "stiff_vibrations_per_cm": [1335, 1362, 1558, 1572, 2957, 3054, 3102, 3149], "bonded_neighbours_Å": {"Ga2": "N6 1.81, N23 1.90, N22 1.90", "N6": "Ga2 1.81, Al27 1.82, Al26 1.83", "H113": "C114 1.10", "C114": "H116 1.09, H117 1.09, H113 1.10, H115 1.10"}, "bader_charges_e": {"Ga2": 1.59, "N6": -2.08, "H113": -0.01, "C114": -0.07}, "gap_eV": {"r²SCAN+rVV10": 2.99, "HSE06-D3(BJ)": 3.79}, "dipole_e_Å": 0.69}, {"state": "the surface after the step", "is": "a minimum", "bonded_neighbours_Å": {"Ga2": "N6 1.80, N23 1.89, N22 1.89", "N6": "Ga2 1.80, Al27 1.83, Al26 1.83"}, "bader_charges_e": {"Ga2": 1.54, "N6": -2.06}, "gap_eV": {"r²SCAN+rVV10": 2.95, "HSE06-D3(BJ)": 3.74}, "band_edges_from_the_vacuum_eV": {"r²SCAN+rVV10": {"highest_filled": -5.83, "lowest_empty": -2.88}, "HSE06-D3(BJ)": {"highest_filled": -6.25, "lowest_empty": -2.51}}, "dipole_e_Å": 0.53}, {"state": "the leaving gas", "is": "a molecule of CH₄", "lengths_Å": {"C114–H113": 1.09}, "bonded_neighbours_Å": {"H113": "C114 1.09", "C114": "H117 1.09, H115 1.09, H116 1.09, H113 1.09"}, "bader_charges_e": {"H113": -0.01, "C114": 0.02}, "homo_lumo_gap_eV": {"r²SCAN+rVV10": 9.73, "HSE06-D3(BJ)": 10.18}}]}, "structures": {"about": "Positions in Å of the reacting groups and the atoms that hold them, with the vacuum along +z. The slab is periodic in its plane, so two bonded atoms may be printed a cell apart. The minima and saddles are r²SCAN+rVV10's.", "the path's start": "Ga2 4.70 2.49 13.99; N6 4.71 4.47 13.74; N22 3.18 1.91 12.89; N23 6.25 1.85 12.96; Al26 3.12 5.03 12.92; Al27 6.31 5.04 12.94; H113 4.70 4.77 14.72; C114 4.64 2.08 15.90; H115 4.60 1.00 16.05; H116 5.53 2.47 16.41; H117 3.77 2.54 16.37", "the saddle": "Ga2 4.71 2.59 13.71; N6 4.71 4.50 13.76; N22 3.15 1.88 12.88; N23 6.28 1.83 12.96; Al26 3.15 5.04 12.96; Al27 6.27 5.05 12.98; H113 4.68 3.78 15.04; C114 4.67 2.71 15.89; H115 4.62 1.61 15.80; H116 5.58 2.92 16.46; H117 3.78 2.99 16.46", "the path's end": "Ga2 4.71 2.69 13.64; N6 4.71 4.50 13.74; N22 3.16 1.89 12.89; N23 6.27 1.83 12.97; Al26 3.15 5.04 12.96; Al27 6.27 5.05 12.98; H113 4.57 2.85 15.98; C114 4.58 1.80 16.32; H115 4.62 1.06 15.52; H116 5.47 1.67 16.94; H117 3.68 1.63 16.90"}, "run_times": ["relaxations with the learned potential PET-MAD and D3(BJ) (117 atoms): 33 s on 8 vCPUs (AMD EPYC).", "search for the step's paths with the learned potential PET-MAD and D3(BJ) (117 atoms): 1,146 s on 16 vCPUs (AMD EPYC).", "r²SCAN+rVV10 relaxation in our DFT code, with the learned potential PET-MAD choosing the steps, 3 runs (112 to 117 atoms): 77 to 118 s each on 16 vCPUs (AMD EPYC, Intel Xeon).", "r²SCAN+rVV10 single point in our DFT code, with a search for lower electronic states, 7 runs (112 to 117 atoms): 120 to 624 s each on 16 vCPUs (AMD EPYC, Intel Xeon).", "r²SCAN+rVV10 search for saddles and their ends in our DFT code, with the learned potential PET-MAD choosing the steps (117 atoms): 1,136 s on 16 vCPUs (Intel Xeon).", "r²SCAN+rVV10 relaxation of a molecule in our DFT code, with the learned potential PET-MAD choosing the steps (5 atoms): 12 s on 8 vCPUs (AMD EPYC).", "r²SCAN+rVV10 single point of a molecule in our DFT code, with a search for lower electronic states (5 atoms): 26 s on 8 vCPUs (AMD EPYC 9755).", "rev-vdW-DF2 single point of a molecule in our DFT code, with a search for lower electronic states (5 atoms): 37 s on 8 vCPUs (Intel Xeon).", "RPBE single point of a molecule in our DFT code, with a search for lower electronic states (5 atoms): 10 s on 8 vCPUs (AMD EPYC 9755).", "HSE06-D3(BJ) single point of a molecule in our DFT code, with a search for lower electronic states (5 atoms): 13 s on 8 vCPUs (AMD EPYC).", "ωB97M-V single point of a molecule in our DFT code, with a search for lower electronic states (5 atoms): 32 s on 8 vCPUs (AMD EPYC).", "rev-vdW-DF2 single point in our DFT code, with a search for lower electronic states (117 atoms): 97 s on 16 vCPUs (AMD EPYC).", "RPBE single point in our DFT code, with a search for lower electronic states (117 atoms): 189 s on 16 vCPUs (Intel Xeon).", "HSE06-D3(BJ) single point in our DFT code, with a search for lower electronic states (117 atoms): 26 s on one H100.", "ωB97M-V single point in our DFT code, with a search for lower electronic states (117 atoms): 64 s on one H100.", "rev-vdW-DF2 single points on 3 structures in our DFT code, with a search for lower electronic states (117 atoms): 497 s on 16 vCPUs (Intel Xeon).", "RPBE single points on 3 structures in our DFT code, with a search for lower electronic states (117 atoms): 586 s on 16 vCPUs (Intel Xeon).", "HSE06-D3(BJ) single points on 3 structures in our DFT code, with a search for lower electronic states (117 atoms): 1,680 s on 16 vCPUs (AMD EPYC).", "ωB97M-V single points on 3 structures in our DFT code, with a search for lower electronic states (117 atoms): 7,600 s on 16 vCPUs (AMD EPYC).", "r²SCAN+rVV10 force constants by finite differences in our DFT code, 4 runs (112 to 117 atoms): 747 to 3,052 s each on 16 vCPUs (AMD EPYC, Intel Xeon).", "r²SCAN+rVV10 force constants by finite differences in our DFT code (5 atoms): 60 s on 8 vCPUs (AMD EPYC)."]}